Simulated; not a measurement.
{"formula": "MgCr2Sb2(PO4)4", "space_group": "P-1", "property": "electronic permittivity and Born charges", "method": {"name": "HSE06 perturbation theory, with the ions held, on the structure from r²SCAN+U (U = 1 eV on Cr), in its magnetic order", "program": "dft", "known_error": "In our tests of HSE06 on 15 magnetic insulators, beside four in which it gave no value or didn't finish, the electronic permittivity was typically 6% from the measured one, and no crystal's mean error was much over 10%, except in two compounds of Eu, whose values were 20 and 51% too high."}, "notes": ["The indices and the reflectance, at normal incidence, hold well below the gap and above the vibrations, and the polarisability is by Clausius and Mossotti's relation. A single permittivity is a mean over directions, and the single index and the reflectance follow from the mean electronic permittivity. The principal indices are listed lowest first, and the birefringence is their spread.", "Tensors have x along a and y in the plane of a and b, and a Born tensor is that of the atom at its site's listed position, with a row for each direction of the field. An element's sites are numbered in the structure's order.", "The structure's stability wasn't tested in HSE06.", "The values leave out spin–orbit coupling.", "The remaining notes are on the crystal's structure and ground state.", "In our tests on oxides, the gap in r²SCAN with a U missed measured ones by 0.5 eV on average, and was about as often too wide as too narrow.", "r²SCAN+U can choose the wrong magnetic order, or give one to a crystal that really has none."], "caution": "The crystal's structure or ground state is in some doubt; see the notes after the results.", "structure": {"cell": {"a": 4.815, "b": 6.451, "c": 11.058, "alpha": 83.92, "beta": 88.45, "gamma": 89.41}, "sites": [["Mg", "1a", 0, 0, 0], ["Cr", "2i", 0.1021, 0.7893, 0.3097], ["Sb", "2i", 0.4928, 0.6674, 0.7808], ["P", "2i", 0.0449, 0.2599, 0.3946], ["P", "2i", 0.4056, 0.1862, 0.8683], ["O", "2i", 0.0876, 0.2291, 0.5284], ["O", "2i", 0.1882, 0.463, 0.3314], ["O", "2i", 0.204, 0.0981, 0.3222], ["O", "2i", 0.2681, 0.738, 0.6319], ["O", "2i", 0.2663, -0.0208, 0.843], ["O", "2i", 0.2802, 0.2349, -0.0101], ["O", "2i", 0.322, 0.3544, 0.7639], ["O", "2i", 0.2727, 0.8257, 0.1344]], "relaxed_in": "r²SCAN+U (U = 1 eV on Cr)", "starting_structure": "a calculated one from the Materials Project"}, "values": {"electronic_permittivity": 3.0, "refractive_index": 1.73, "principal_refractive_indices": [1.679, 1.737, 1.777], "birefringence": 0.098, "reflectance_below_the_gap": 0.072, "electronic_polarisability_Å3_per_formula_unit": 32.6, "electronic_permittivity_tensor": [[2.95, 0.05, -0.1], [0.05, 3.14, 0], [-0.1, 0, 2.9]], "born_charges_e": [{"site": "Mg", "mean": 2.18, "tensor": [[2.59, 0.1, -0.14], [0.02, 1.63, -0.21], [-0.14, -0.38, 2.3]]}, {"site": "Cr", "mean": 2.37, "tensor": [[1.95, 0.03, -0.22], [0.09, 2.7, 0.03], [-0.32, 0.01, 2.46]]}, {"site": "Sb", "mean": 3.99, "tensor": [[3.67, 0.08, -0.03], [0.16, 5.02, 0.52], [-0.28, 0.3, 3.29]]}, {"site": "P1", "mean": 3.63, "tensor": [[4.26, 0.15, -0.69], [-0.1, 2.6, 0], [0.43, -0.14, 4.02]]}, {"site": "P2", "mean": 3.48, "tensor": [[2.99, 0.09, -0.3], [0.15, 4.01, -0.93], [-0.36, -0.06, 3.43]]}, {"site": "O1", "mean": -1.69, "tensor": [[-1.12, -0.03, 0.37], [0.02, -0.96, 0.01], [0.06, 0.04, -3.01]]}, {"site": "O2", "mean": -1.85, "tensor": [[-1.94, -0.06, 1.03], [0.18, -2.09, -0.05], [0.7, 0.2, -1.51]]}, {"site": "O3", "mean": -1.86, "tensor": [[-1.81, -0.1, 0.87], [-0.36, -2.33, 0.09], [0.56, -0.11, -1.44]]}, {"site": "O4", "mean": -1.81, "tensor": [[-2.93, 0.11, -1.12], [0.16, -0.83, 0.11], [-1.09, 0.11, -1.66]]}, {"site": "O5", "mean": -2.01, "tensor": [[-1.47, 0.05, 0.04], [0.01, -3.18, -0.35], [0.07, -0.55, -1.38]]}, {"site": "O6", "mean": -1.69, "tensor": [[-1.27, -0.09, 0.21], [-0.14, -1.42, -0.22], [0.31, -0.29, -2.38]]}, {"site": "O7", "mean": -1.98, "tensor": [[-1.45, -0.45, -0.35], [-0.37, -3.14, 0.64], [-0.25, 0.47, -1.35]]}, {"site": "O8", "mean": -1.67, "tensor": [[-2.19, 0.18, 0.26], [0.2, -1.2, 0.25], [0.24, 0.19, -1.63]]}]}, "ground_state": {"method": "r²SCAN+U", "program": "dft", "energy_above_hull_meV_per_atom": 123, "magnetic_order": "ferromagnetic", "kind_of_order_is_decided_in_this_method": false}, "notes_on_the_results": {"notes": ["The remaining notes are on the crystal's structure and ground state.", "The magnetic order is undecided, since the lowest states are too close to rank with confidence."]}, "run_times": {"this_property": ["HSE06 single point (25 atoms, 18 k-points, spin-polarised): 5.3 min on 16 vCPUs (Intel Xeon).", "HSE06 DFPT permittivity and Born charges with their ground state (25 atoms, 18 k-points, further k-points of its own for the field's response, spin-polarised): 9.1 min on 32 vCPUs (Intel Xeon).", "Together these used 6.3 vCPU-hours."]}}